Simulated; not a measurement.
{"formula": "YAgZn", "space_group": "P6_3/mmc", "property": "orbital make-up of the electronic states", "method": {"name": "r²SCAN, with Löwdin's projections of the states", "program": "our DFT code", "known_error": "In our tests on 61 crystals, our DFT code and VASP agreed within 0.05 eV on a centre and 1 point on a share nine times in ten, but another choice of orbitals often changes a share by 10 to 60% of itself, and typically moves a centre by 0.1 eV, or by 0.3 for an early metal's d and 0.7 for a metal's p."}, "notes": ["Our DFT code projects the states on free atoms' orbitals, made orthogonal by Löwdin's method, and our own script averages over energy, so counts and shares are approximate.", "A shell's centre is the mean energy of the middle 80% of its filled states, over all its element's atoms, and its marks are the means around their 10% and 90% points. Its count includes its share of the bonds, so a formally empty shell has one too.", "In our tests against measurement (in arXiv:1505.05245 and arXiv:2007.11150), r²SCAN put the d states of Zn and Cd 1.6 to 3.2 eV too high.", "Energies are from the Fermi level, and states are counted down to −12 eV, or −17 for Y 4d and Zn 3d. A shell may have gaps between its marks, so its centre is a mean and needn't be a level. Weight in a distant band can pull a mark far out, and the centre too.", "Densities of states are of both spins, and are converged to about 5%, except beside narrow peaks and in dips. Those at the Fermi level are averaged over about 0.1 eV, so beside a steep edge they take in its tail.", "The d shell of Y is wide enough to take in part of the neighbours' states, so its weight in the filled states and at the Fermi level can be too high."], "caution": "Some of these results are doubtful; see the notes after them.", "values": {"filled_shells": {"Y 4d": {"electrons_per_atom": 2.3, "centre_eV": -1.97, "lower_mark_eV": -5.7, "upper_mark_eV": -0.2}, "Ag 4d": {"electrons_per_atom": 9.8, "centre_eV": -5.2, "lower_mark_eV": -6.0, "upper_mark_eV": -4.6}, "Zn 3d": {"electrons_per_atom": 10.0, "centre_eV": -7.31, "lower_mark_eV": -7.4, "upper_mark_eV": -6.9}}, "states_at_the_fermi_level_per_eV_per_atom": 0.76, "mean_states_per_eV_per_atom_in_ranges_from_the_fermi_level": {"−1.5 to 0 eV": 0.51, "−0.3 to 0 eV": 0.74, "0 to 0.3 eV": 0.64, "0 to 1.5 eV": 0.62}, "shares_at_the_fermi_level_percent": {"Y 4d": 53, "Ag 4d": 2, "the rest": 45}, "states_at_the_fermi_level_per_eV_per_atom_of_its_element": {"Y 4d": 1.21, "Ag 4d": 0.049, "Zn 3d": 0.008}}, "structure": {"cell": {"a": 4.562, "c": 6.989}, "sites": [["Y", "2a", 0, 0, 0], ["Ag", "2c", "1/3", "2/3", 0.25], ["Zn", "2d", "1/3", "2/3", 0.75]], "relaxed_in": "r²SCAN", "starting_structure": "a calculated one, made by putting other elements into a structure from the Materials Project or the Crystallography Open Database and relaxing it with the learned potential PET-OMat"}, "ground_state": {"method": "r²SCAN", "program": "our DFT code", "energy_above_hull_meV_per_atom": 38, "magnetic_order": "none"}, "notes_on_the_results": {"notes": ["Within 1.5 eV of the Fermi level the density of states, per eV and atom and averaged over about 0.1 eV, is highest (0.88) at +0.70 eV. It stays above half of that from −0.93 to +1.38 eV. Within 1.5 eV of the Fermi level it is lowest (0.26) at −1.30 eV.", "The rest of the states lies in shells that aren't named, such as most elements' outer s, or in no orbital, as between the atoms. At the Fermi level it is so large that the named shells are a poor description. Most metals' empty p shells aren't projected on, so their neighbours' counts and shares take in part of that weight."]}, "run_times": {"this_property": ["Our DFT code, r²SCAN single point with density of states (6 atoms, 405 k-points, 2,890-point k-mesh for the density of states): 25 s on 4 vCPUs (AMD EPYC)."]}}